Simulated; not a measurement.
{"subject": "A step of wet etching: the Si–N bond of Si(NHSiH₃)₂(OH)–NHSiH₃, attacked in water by HF₂⁻ with NH₄⁺, with 3 further water molecules", "context": "The cluster is a free molecule that stands for one site of silicon nitride, with no lattice to hold it. The etchant is met in buffered HF. Clusters and etchants are crossed systematically, so this needn't be a workable etch, and one step's rate isn't a film's etch rate.", "cluster_smiles": "O[Si:1](N[SiH3])(N[SiH3])[NH:2][SiH3]", "etchant_smiles": "[F-:3].F.[NH4+]", "numbered_atoms": "1 is the centre, 2 leaves it, and 3 or an atom like it attacks. Protons on N, O, S and halogens are free to move, so the names are of the starting forms.", "total_charge": 0, "method": {"search": "A learned potential (OrbMol-v2), with a correction for the solvent that we fitted to DFT, searched at random for the complexes, intermediates and saddles, with protons passing directly or by way of the other molecules. It kept only paths on which the named etchant breaks the named bond, though a water may bind the centre too, and which leave the cluster's other bonds whole. So an attack by another of the molecules, on another bond or on a capping group may be faster. Most of that search ran on a quicker network that we taught to copy the potential, which then refined the lowest. All structures are closed shells, so no path by way of radicals, or of the solid's own electrons and holes, was searched.", "structures_and_vibrations": "B3LYP-D4 in PySCF, in a C-PCM continuum of water with SMD's radii (but at least 2 Å for metals), then converged the lowest candidates, followed each saddle downhill to both its ends by relaxations in short steps, and gave the vibrations, by differences of its forces. Its basis is def2-SVP on H to F, and def2-TZVP on heavier atoms without the main groups' f functions, with diffuse functions on N, chalcogens and halogens. Every structure, vibration and energy here is from DFT or beyond. ", "energies": "Final energies are single points by PySCF, in the def2-TZVPD basis with density fitting, in SMD's continuum of water at 25 °C, with SMD18's radii for Br and I and at least 2 Å for each metal. Elements past Kr have def2's scalar-relativistic core potentials, and there is no other relativity, no spin–orbit coupling and no counterpoise correction. The second continuum is C-PCM, with 1.2 times the van der Waals radii (1.32 Å for H, and at least 2.4 Å for metals) and no surface tensions. The values in a vacuum are on the same structures. There most ions with two or more negative charges don't bind their last electrons, which only the basis holds in. CCSD(T) is a composite estimate of its basis limit in a vacuum, with ωB97M-V's solvation energy added: Hartree–Fock in quadruple zeta, MP2's correlation extrapolated from triple and quadruple zeta (both by PySCF), and Psi4's DLPNO-CCSD(T) less its local MP2 in triple zeta, with its normal cut-offs, but for a tight one on pairs and looser ones on triples. The bases are jun-cc-pV(n+d)Z for H, B to F and Al to Cl, cc-pwCVnZ for the d block, and aug-cc-pwCVnZ less its highest diffuse shell for the heavier p block, with core potentials from Cu on. The d block's outer cores and the heavier p block's d shells are correlated, and other cores are frozen. On 14 small reactions of ours, the local approximation was 0.014 eV (0.6% of their mean size) from canonical CCSD(T) on average, and at most 0.04 eV (3%), and bound every complex a little too weakly.", "charges_and_bond_orders": "Charges, Wiberg's bond orders (both in intrinsic atomic orbitals) and frontier levels are ωB97M-V's in SMD. Atoms are numbered by their lines in that point's own structure, and angles are in degrees.", "free_energies": "A free energy adds to each method's energy the zero-point and thermal terms of a rigid rotor and harmonic oscillator, with Grimme's free-rotor entropy for soft modes, at 1 mol/L. Each state is the lowest arrangement that was found for it, with no symmetry number or entropy of conformers, so values are for one bond. Changes of conformer and of hydrogen bonds, the moves of protons away from an intermediate's centre or within the reactants' and products' complexes, and a metal's uptake of water are all taken to be fast.", "barriers_and_rates": "The barrier is the largest rise in free energy along the path, from the separate reactants, their complex, or any intermediate that is reached before that rise's top. B3LYP-D4, with estimated thermal terms, judges which minima off the path are so reached. But where such a minimum seemed deep enough to raise the barrier, and its way in lay within about 30 kJ/mol of that top, ωB97M-V at 25 °C settles it for all methods. Every method's barrier is along the path that is lowest by ωB97M-V, which needn't be its own lowest. Rates are Eyring's, with no tunnelling or recrossing. The continuum is that of pure water at 25 °C at every temperature, which is a rough stand-in for a hot or concentrated bath, and its own entropy is counted in the energy. Bringing molecules together costs a gas's entropy here, so a barrier from the separate reactants probably grows too fast with temperature, by roughly 15 kJ/mol in 100 K, and these rates give no reliable activation energy."}, "known_errors": "These calculations missed their check against measurements, in every method. On 31 measured rates of molecules in water, ωB97M-V's barriers are 13 kJ/mol (17%) off on average, which is over a hundredfold in rate. It orders 49 of 53 clearly different pairs of molecules' rates rightly, but its differences are about as far off as the measured ones are large. Against 19 etch rates of Si, Ge and their compounds, each taken as one site's barrier, it's 27 kJ/mol (30%) off, and orders only 16 of 21 clear pairs rightly, so it doesn't predict selectivities. Its 22 activation energies are 30 kJ/mol (51%) too low on average. No molecule tested an oxidation, fluoride's attack on Si, or any bond of Si or Ge but Si–O, and nothing tested HfO₂, ZrO₂, a low-k film or any III–V compound but AlN. For Si–N bonds, ωB97M-V's barriers are 38 kJ/mol (40%) too low on average against six etch rates of silicon nitride, and they wrongly make it faster than silica in dilute HF. In our own tests, three new searches in place of the one, with an earlier and less thorough way of following them up, moved 102 barriers by 4 kJ/mol (6%) on average, 13 of them by over 10, and by at most 26. Converging and vibrating the structures again in a triple-zeta basis on every atom moved 21 smaller cases' barriers by 1.2 kJ/mol (1.4%) on average, and by at most 4. The forces leave out the grid's response. Adding it, on a finer grid, moved 34 structures' free energies by 0.3 kJ/mol on average (0.4% of a typical barrier), and by at most 3.", "separate_reactants": {"about": "The zero of every level is the cluster alone at 1 mol/L, and the etchant together with its waters at 1 mol/L, each in the continuum. That leaves out the coming together of HF₂⁻ and NH₄⁺ from a dilute bath, whose free energy is +11 kJ/mol by ωB97M-V at 1 mol/L, from three waters round each.", "cluster": {"centre": "Si2", "centre's_charge": 1.81, "centre's_neighbours": [{"atoms": "Si2–N7", "group": "NH(Si), which leaves", "length_ang": 1.717, "bond_order": 0.75, "charge": -1.2, "hydrogen_bonds_accepted": 0}, {"atoms": "Si2–O1", "group": "OH", "length_ang": 1.654, "bond_order": 0.74, "charge": -0.91, "hydrogen_bonds_accepted": 0, "angle_from_the_leaving_atom": 113}, {"atoms": "Si2–N3", "group": "NH(Si)", "length_ang": 1.715, "bond_order": 0.76, "charge": -1.2, "hydrogen_bonds_accepted": 0, "angle_from_the_leaving_atom": 108}, {"atoms": "Si2–N5", "group": "NH(Si)", "length_ang": 1.712, "bond_order": 0.77, "charge": -1.2, "hydrogen_bonds_accepted": 0, "angle_from_the_leaving_atom": 109}], "highest_filled_eV": -9.811, "lowest_empty_eV": 0.802}, "etchant_with_its_waters": {"molecules": "HF₂⁻ + NH₄⁺ + 3 H₂O", "highest_filled_eV": -11.541}}, "mechanism": "associative: the centre takes a new group, and the bond breaks afterwards", "lowest_path_found": [{"point": "the reactants' complex", "molecules": "Si₄H₁₄N₃O⁺ + 2 F⁻ + NH₄⁺ + 3 H₂O", "free_energy_at_25_C_kJ_per_mol": {"ωB97M-V": 38.1, "PBE0-D3(BJ)": 29.5, "r²SCAN-D4": 26.9, "LC-ωPBE-D3(BJ)": 34.3, "ωB97M-V in C-PCM": 40.6}, "energy_without_thermal_terms_by_ωB97M-V_kJ_per_mol": -28.2, "centre": "Si2", "centre's_charge": 1.8, "centre's_neighbours": [{"atoms": "Si2–N7", "group": "NH₂(Si), which leaves", "length_ang": 1.821, "bond_order": 0.57, "charge": -1.0, "hydrogen_bonds_accepted": 0}, {"atoms": "Si2–O1", "group": "OH", "length_ang": 1.629, "bond_order": 0.79, "charge": -0.92, "hydrogen_bonds_accepted": 0, "angle_from_the_leaving_atom": 105}, {"atoms": "Si2–N3", "group": "NH(Si)", "length_ang": 1.697, "bond_order": 0.82, "charge": -1.19, "hydrogen_bonds_accepted": 0, "angle_from_the_leaving_atom": 105}, {"atoms": "Si2–N5", "group": "NH(Si)", "length_ang": 1.693, "bond_order": 0.82, "charge": -1.2, "hydrogen_bonds_accepted": 0, "angle_from_the_leaving_atom": 110}]}, {"point": "saddle 1", "what": "Between the two ends of its descents, Si2–F9 forms.", "unstable_mode_per_cm": "138i", "that_mode_mostly_changes": ["Si2–F9"], "free_energy_at_25_C_kJ_per_mol": {"ωB97M-V": 57.2, "PBE0-D3(BJ)": 59.4, "r²SCAN-D4": 51.9, "LC-ωPBE-D3(BJ)": 57.6, "ωB97M-V in C-PCM": 65.2}, "energy_without_thermal_terms_by_ωB97M-V_kJ_per_mol": -17.6, "centre": "Si2", "centre's_charge": 1.78, "centre's_neighbours": [{"atoms": "Si2–N7", "group": "NH₂(Si), which leaves", "length_ang": 1.841, "bond_order": 0.55, "charge": -0.97, "hydrogen_bonds_accepted": 0}, {"atoms": "Si2–O1", "group": "OH", "length_ang": 1.641, "bond_order": 0.78, "charge": -0.89, "hydrogen_bonds_accepted": 0, "angle_from_the_leaving_atom": 113}, {"atoms": "Si2–N3", "group": "NH(Si)", "length_ang": 1.706, "bond_order": 0.82, "charge": -1.17, "hydrogen_bonds_accepted": 0, "angle_from_the_leaving_atom": 115}, {"atoms": "Si2–N5", "group": "NH(Si)", "length_ang": 1.741, "bond_order": 0.7, "charge": -1.2, "hydrogen_bonds_accepted": 0, "angle_from_the_leaving_atom": 98}, {"atoms": "Si2–F9", "group": "F", "length_ang": 2.243, "bond_order": 0.2, "charge": -0.66, "hydrogen_bonds_accepted": 2, "angle_from_the_leaving_atom": 77}]}, {"point": "intermediate 1", "what": "an adduct", "molecules": "Si₄H₁₄N₃OF + F⁻ + NH₄⁺ + 3 H₂O", "free_energy_at_25_C_kJ_per_mol": {"ωB97M-V": -0.4, "PBE0-D3(BJ)": 7.7, "r²SCAN-D4": -4.0, "LC-ωPBE-D3(BJ)": 2.8, "ωB97M-V in C-PCM": 9.6}, "energy_without_thermal_terms_by_ωB97M-V_kJ_per_mol": -83.1, "centre": "Si2", "centre's_charge": 1.78, "centre's_neighbours": [{"atoms": "Si2–N7", "group": "NH₂(Si), which leaves", "length_ang": 1.982, "bond_order": 0.43, "charge": -0.95, "hydrogen_bonds_accepted": 0}, {"atoms": "Si2–O1", "group": "OH", "length_ang": 1.683, "bond_order": 0.7, "charge": -0.9, "hydrogen_bonds_accepted": 0, "angle_from_the_leaving_atom": 85}, {"atoms": "Si2–N3", "group": "NH(Si)", "length_ang": 1.734, "bond_order": 0.75, "charge": -1.18, "hydrogen_bonds_accepted": 0, "angle_from_the_leaving_atom": 91}, {"atoms": "Si2–N5", "group": "NH(Si)", "length_ang": 1.747, "bond_order": 0.72, "charge": -1.18, "hydrogen_bonds_accepted": 1, "angle_from_the_leaving_atom": 92}, {"atoms": "Si2–F9", "group": "F", "length_ang": 1.739, "bond_order": 0.46, "charge": -0.62, "hydrogen_bonds_accepted": 0, "angle_from_the_leaving_atom": 177}]}, {"point": "saddle 2", "what": "Between the two ends of its descents, Si2–N7 breaks.", "unstable_mode_per_cm": "56i", "that_mode_mostly_changes": ["Si2–N7"], "free_energy_at_25_C_kJ_per_mol": {"ωB97M-V": 7.9, "PBE0-D3(BJ)": 17.4, "r²SCAN-D4": 3.8, "LC-ωPBE-D3(BJ)": 18.0, "ωB97M-V in C-PCM": 9.8}, "energy_without_thermal_terms_by_ωB97M-V_kJ_per_mol": -61.2, "centre": "Si2", "centre's_charge": 1.84, "centre's_neighbours": [{"atoms": "Si2–N7", "group": "NH₂(Si), which leaves", "length_ang": 2.678, "bond_order": 0.13, "charge": -1.0, "hydrogen_bonds_accepted": 0}, {"atoms": "Si2–O1", "group": "OH", "length_ang": 1.643, "bond_order": 0.75, "charge": -0.91, "hydrogen_bonds_accepted": 1, "angle_from_the_leaving_atom": 81}, {"atoms": "Si2–N3", "group": "NH(Si)", "length_ang": 1.709, "bond_order": 0.78, "charge": -1.2, "hydrogen_bonds_accepted": 0, "angle_from_the_leaving_atom": 82}, {"atoms": "Si2–N5", "group": "NH(Si)", "length_ang": 1.713, "bond_order": 0.78, "charge": -1.18, "hydrogen_bonds_accepted": 0, "angle_from_the_leaving_atom": 81}, {"atoms": "Si2–F9", "group": "F", "length_ang": 1.659, "bond_order": 0.55, "charge": -0.6, "hydrogen_bonds_accepted": 0, "angle_from_the_leaving_atom": 179}]}, {"point": "the products' complex", "molecules": "Si₃H₉N₂OF₂⁻ + SiH₅N + NH₄⁺ + 3 H₂O", "free_energy_at_25_C_kJ_per_mol": {"ωB97M-V": -33.8, "PBE0-D3(BJ)": -24.2, "r²SCAN-D4": -37.6, "LC-ωPBE-D3(BJ)": -22.4, "ωB97M-V in C-PCM": -33.2}, "energy_without_thermal_terms_by_ωB97M-V_kJ_per_mol": -108.8, "centre": "Si2", "centre's_charge": 1.85, "centre's_neighbours": [{"atoms": "Si2–N7", "group": "NH₂(Si), which leaves", "length_ang": 3.898, "bond_order": 0, "charge": -1.01, "hydrogen_bonds_accepted": 1}, {"atoms": "Si2–O1", "group": "OH", "length_ang": 1.688, "bond_order": 0.68, "charge": -0.9, "hydrogen_bonds_accepted": 1}, {"atoms": "Si2–N3", "group": "NH(Si)", "length_ang": 1.733, "bond_order": 0.75, "charge": -1.18, "hydrogen_bonds_accepted": 0}, {"atoms": "Si2–N5", "group": "NH(Si)", "length_ang": 1.755, "bond_order": 0.7, "charge": -1.17, "hydrogen_bonds_accepted": 1}, {"atoms": "Si2–F9", "group": "F", "length_ang": 1.736, "bond_order": 0.46, "charge": -0.65, "hydrogen_bonds_accepted": 0}, {"atoms": "Si2–F10", "group": "F", "length_ang": 1.762, "bond_order": 0.42, "charge": -0.62, "hydrogen_bonds_accepted": 1}]}], "barrier": {"at_25_C_kJ_per_mol": {"ωB97M-V": 57.2, "PBE0-D3(BJ)": 59.4, "r²SCAN-D4": 51.9, "LC-ωPBE-D3(BJ)": 57.6, "ωB97M-V in C-PCM": 65.2}, "range_over_the_methods_kJ_per_mol": 13.3, "that_range_as_percent_of_ωB97M-V's_barrier": 23, "by_ωB97M-V_it_runs": "from the separate reactants to saddle 1", "its_parts_by_ωB97M-V_kJ_per_mol": {"energy_in_a_vacuum": -16.2, "the_continuum": -1.4, "zero_point_energy": 17.3, "thermal_enthalpy": -2.1, "minus_T_times_entropy": 59.6}, "the_same_rise_by_the_structures'_B3LYP-D4_kJ_per_mol": 63.2}, "rates": [{"celsius": 25, "barrier_by_ωB97M-V_kJ_per_mol": 57.2, "log10_of_the_rate_per_second_with_1_mol_per_L_of_etchant_with_its_parts_together": {"ωB97M-V": 2.8, "PBE0-D3(BJ)": 2.4, "r²SCAN-D4": 3.7, "LC-ωPBE-D3(BJ)": 2.7, "ωB97M-V in C-PCM": 1.4}}, {"celsius": 80, "barrier_by_ωB97M-V_kJ_per_mol": 68.5, "log10_of_the_rate_per_second_with_1_mol_per_L_of_etchant_with_its_parts_together": {"ωB97M-V": 2.7, "PBE0-D3(BJ)": 2.4, "r²SCAN-D4": 3.5, "LC-ωPBE-D3(BJ)": 2.7, "ωB97M-V in C-PCM": 1.5}}], "net_reaction": {"about": "That bond's reaction with the neutral reagent, between separate molecules in the continuum with no explicit water, each at 1 mol/L but for water, which is pure. Against eight measured equilibria, ωB97M-V's net reactions are 28 kJ/mol (109%) too favourable for the four in which HF replaces a borate's OH, and 6 (47%) off on average for the rest. Against the NBS tables (Wagman et al., J. Phys. Chem. Ref. Data 11, Suppl. 2, 1982), ωB97M-V in SMD hydrates a lone HF 14 kJ/mol (43%) too weakly, and a water 4 kJ/mol (16%) too strongly, which by itself makes the side with HF too high.", "smiles": "F + O[Si](N[SiH3])(N[SiH3])N[SiH3] >> N[SiH3] + O[Si](F)(N[SiH3])N[SiH3]", "free_energy_at_25_C_kJ_per_mol": {"ωB97M-V": -74.9, "PBE0-D3(BJ)": -68.6, "r²SCAN-D4": -79.8, "LC-ωPBE-D3(BJ)": -66.6, "CCSD(T)": -74.7, "ωB97M-V in C-PCM": -76.6}, "energy_without_thermal_terms_by_ωB97M-V_kJ_per_mol": -65.8}, "other_saddles_or_held_points": {"about": "These are the structures' own B3LYP-D4 energies, with no thermal terms, above the reactants' complex. None is on the paths above.", "list": [{"between": ["the products' complex", "an adduct"], "is_a_saddle": true, "energy_kJ_per_mol": 19.6, "changing_bonds_ang": ["Si–N 2.43"]}, {"between": ["an adduct", "an adduct"], "is_a_saddle": true, "energy_kJ_per_mol": 22.4, "changing_bonds_ang": ["N–H 1.19", "N–H 1.46"]}, {"between": ["an adduct", "an adduct"], "is_a_saddle": true, "energy_kJ_per_mol": 23.5, "changing_bonds_ang": ["O–H 1.25", "N–H 1.25"]}, {"between": ["intermediate 1", "an adduct"], "is_a_saddle": true, "energy_kJ_per_mol": 28.6, "changing_bonds_ang": ["N–H 1.39", "O–H 1.15"]}, {"between": ["the reactants' complex", "an adduct"], "is_a_saddle": true, "energy_kJ_per_mol": 36.0, "changing_bonds_ang": ["Si–F 2.40"]}, {"between": ["the reactants' complex", "an adduct"], "is_a_saddle": true, "energy_kJ_per_mol": 45.6, "changing_bonds_ang": ["Si–F 2.43", "F–H 1.20", "O–H 1.16"]}]}, "starts_in_the_search": 9802, "series": ["Si(OH)–NHSiH₃, with NHSiH₃ or OSiH₃ on the centre, in which what changes is the number of OSiH₃ groups on the centre", "Si(OH)–NHSiH₃, with OH or NHSiH₃ on the centre, in which what changes is the number of NHSiH₃ groups on the centre", "Si(NHSiH₃)₂(OH)–NHSiH₃ with each etchant"], "structures_ang": {"the separate cluster": ["O -1.642 1.956 1.097", "Si -0.668 0.777 0.466", "N 0.678 0.468 1.483", "Si 1.317 -1.089 1.892", "N -0.124 1.355 -1.051", "Si 1.510 1.366 -1.620", "N -1.495 -0.709 0.227", "Si -1.572 -1.609 -1.249", "H -2.091 1.777 1.937", "H 1.152 1.270 1.901", "H 2.598 -0.873 2.610", "H 1.571 -1.911 0.683", "H 0.411 -1.870 2.775", "H -0.816 1.770 -1.677", "H 2.138 0.027 -1.495", "H 1.485 1.760 -3.050", "H 2.373 2.328 -0.883", "H -2.014 -1.101 1.014", "H -2.256 -2.893 -0.956", "H -2.333 -0.905 -2.315", "H -0.219 -1.894 -1.790"], "the reactants' complex": ["O -0.595 -0.627 -2.379", "Si -0.522 -0.529 -0.755", "N 0.738 -1.350 0.031", "Si 0.662 -2.898 0.808", "N -2.036 -1.016 -0.174", "Si -3.461 -1.440 -1.061", "N -0.243 1.232 -0.387", "Si -1.437 2.454 -0.972", "F 2.082 1.861 -1.493", "F -0.209 1.405 2.238", "N 2.213 0.511 2.682", "O -1.999 -0.428 2.764", "O 3.305 0.258 0.099", "O 1.443 0.556 -3.625", "H 0.142 -0.221 -2.920", "H 1.669 -0.917 0.014", "H 0.025 -2.836 2.149", "H -0.111 -3.867 -0.009", "H 2.053 -3.387 0.972", "H -0.178 1.329 0.676", "H -3.230 -2.615 -1.938", "H -4.517 -1.769 -0.073", "H -3.941 -0.329 -1.924", "H 0.714 1.513 -0.769", "H -0.953 3.769 -0.506", "H -2.747 2.121 -0.379", "H -1.474 2.383 -2.445", "H -2.151 -0.939 0.847", "H 2.696 0.445 1.757", "H 1.221 0.876 2.540", "H 2.734 1.141 3.300", "H 2.181 -0.418 3.113", "H -2.811 0.027 3.031", "H -1.336 0.299 2.611", "H 4.249 0.189 -0.105", "H 2.919 0.914 -0.552", "H 1.153 1.178 -4.308", "H 1.751 1.123 -2.859"], "saddle 1": ["O -0.564 -0.386 -2.472", "Si -0.242 -0.304 -0.866", "N 0.799 -1.380 -0.046", "Si 0.299 -2.802 0.807", "N -1.811 -0.775 -0.275", "Si -3.127 -1.453 -1.151", "N -0.246 1.417 -0.213", "Si -1.749 2.388 -0.503", "F 1.727 0.510 -1.566", "F -0.034 1.245 2.389", "N 2.390 0.278 2.608", "O -2.241 -0.122 2.722", "O 3.639 0.873 0.159", "O 1.648 0.159 -4.113", "H 0.146 -0.214 -3.127", "H 1.800 -1.261 -0.183", "H -0.472 -2.498 2.038", "H -0.521 -3.723 -0.021", "H 1.542 -3.514 1.204", "H -0.112 1.358 0.852", "H -2.734 -2.651 -1.938", "H -4.164 -1.860 -0.166", "H -3.758 -0.500 -2.104", "H 0.590 1.896 -0.570", "H -1.330 3.805 -0.428", "H -2.710 2.067 0.566", "H -2.271 2.066 -1.842", "H -1.986 -0.649 0.728", "H 2.883 0.500 1.710", "H 1.392 0.644 2.564", "H 2.889 0.716 3.389", "H 2.387 -0.737 2.753", "H -2.957 0.525 2.649", "H -1.408 0.414 2.640", "H 3.930 1.795 0.099", "H 2.929 0.774 -0.532", "H 1.567 1.003 -4.581", "H 1.883 0.397 -3.178"], "intermediate 1": ["O 0.244 2.744 0.687", "Si 0.561 1.292 -0.102", "N 1.692 0.151 0.550", "Si 3.373 0.045 0.177", "N -0.305 0.898 -1.568", "Si -0.016 1.631 -3.110", "N -0.890 0.547 1.024", "Si -2.404 1.498 1.168", "F 1.825 2.027 -1.045", "F -1.274 -2.199 0.322", "N 0.452 -2.034 -1.647", "O 0.291 -2.608 2.380", "O 0.226 -0.180 3.660", "O -2.842 -0.897 -1.374", "H 0.784 3.485 0.378", "H 1.365 -0.527 1.235", "H 4.148 1.263 0.533", "H 3.920 -1.086 0.975", "H 3.639 -0.248 -1.256", "H -1.236 0.480 -1.484", "H 0.027 3.116 -3.073", "H -1.145 1.233 -3.993", "H 1.241 1.157 -3.743", "H -0.501 0.442 1.981", "H -3.505 0.554 1.467", "H -2.680 2.208 -0.095", "H -2.242 2.439 2.294", "H -1.087 -0.431 0.734", "H 0.137 -2.530 -2.486", "H -0.207 -2.223 -0.835", "H 0.425 -1.009 -1.814", "H 1.405 -2.330 -1.418", "H -0.295 -2.487 1.584", "H 1.169 -2.809 2.023", "H -0.453 -0.232 4.349", "H 0.266 -1.090 3.272", "H -3.745 -0.826 -1.034", "H -2.362 -1.463 -0.721"], "saddle 2": ["O -0.117 1.717 -0.933", "Si 0.791 0.356 -1.085", "N 0.768 -0.689 0.268", "Si 2.034 -0.966 1.411", "N 1.010 -0.212 -2.686", "Si 2.500 -0.377 -3.557", "N -1.632 -0.721 -1.460", "Si -1.668 -2.418 -1.865", "F 2.309 0.988 -0.868", "F -1.186 2.045 2.798", "N 0.855 3.004 1.502", "O -1.218 -0.398 3.638", "O -1.777 -1.889 1.403", "O -2.352 1.580 0.531", "H -2.044 -0.110 -2.168", "H -0.347 -0.603 4.009", "H 1.561 -2.007 2.356", "H 2.389 0.249 2.196", "H 3.284 -1.442 0.762", "H 0.178 -0.456 -3.216", "H 3.507 -1.131 -2.768", "H 2.202 -1.121 -4.805", "H 3.114 0.926 -3.926", "H -2.053 -0.479 -0.562", "H -0.615 -3.147 -1.123", "H -1.395 -2.511 -3.321", "H -2.973 -3.074 -1.585", "H -1.164 0.555 3.341", "H 1.744 2.584 1.792", "H 0.053 2.629 2.104", "H 0.924 4.023 1.587", "H 0.658 2.744 0.518", "H -1.677 -2.822 1.639", "H -1.583 -1.393 2.237", "H -0.112 -1.153 0.511", "H -1.974 1.785 1.433", "H -3.001 2.276 0.355", "H -0.994 1.658 -0.461"], "the products' complex": ["O 0.327 -0.671 -0.945", "Si 0.203 1.011 -0.874", "N 1.484 1.935 -0.160", "Si 2.874 2.581 -0.943", "N -1.292 1.722 -1.457", "Si -2.573 2.311 -0.447", "N 2.370 -1.581 1.071", "Si 3.107 -0.365 2.070", "F 0.939 1.174 -2.438", "F -0.551 0.820 0.707", "N -1.747 -1.576 1.394", "O 0.427 -3.123 2.350", "O -2.476 -0.551 -2.800", "O -2.726 -2.630 -1.040", "H -1.340 -0.649 1.166", "H 1.404 2.120 0.837", "H 2.557 3.575 -2.004", "H 3.682 3.282 0.092", "H 3.742 1.544 -1.563", "H -3.311 -0.231 -3.175", "H -2.133 3.249 0.619", "H -3.322 1.204 0.196", "H -3.518 3.048 -1.328", "H 3.014 -2.257 0.655", "H 4.029 0.563 1.363", "H 3.891 -1.067 3.118", "H 2.032 0.433 2.705", "H -2.089 0.230 -2.332", "H -0.993 -2.186 1.786", "H -2.139 -1.998 0.521", "H -2.687 -1.880 -1.687", "H 0.698 -0.983 -1.782", "H 0.561 -3.081 3.309", "H -1.199 2.209 -2.349", "H 1.174 -2.585 1.958", "H -2.493 -1.463 2.086", "H -3.659 -2.893 -1.014", "H 1.734 -1.242 0.336"]}, "run_times": ["search by a learned potential (OrbMol-v2) plus a model of solvation (38 atoms): 1,032 s on 32 vCPUs (AMD EPYC).", "convergence of saddles, with the descents to their ends, by B3LYP-D4 in C-PCM water, in PySCF, 8 runs (38 atoms): 337 to 1,662 s each on 16 vCPUs (AMD EPYC, Intel Xeon).", "relaxation of the lowest candidates by B3LYP-D4 in C-PCM water, in PySCF, 4 runs (38 atoms): 333 to 961 s each on 16 vCPUs (AMD EPYC, Intel Xeon).", "vibrations by B3LYP-D4 in C-PCM water, in PySCF, 10 runs (38 atoms): 582 to 1,040 s each on 32 vCPUs (AMD EPYC, Intel Xeon).", "search by a learned potential (OrbMol-v2) plus a model of solvation, 3 runs (16 to 21 atoms): 163 to 483 s each on 16 vCPUs (AMD EPYC).", "relaxation of the lowest candidates by B3LYP-D4 in C-PCM water, in PySCF (21 atoms): 268 s on 8 vCPUs (AMD EPYC).", "vibrations by B3LYP-D4 in C-PCM water, in PySCF, 3 runs (16 to 21 atoms): 161 to 590 s each on 16 vCPUs (AMD EPYC).", "relaxation of the lowest candidates by B3LYP-D4 in C-PCM water, in PySCF, 4 runs (2 to 17 atoms): 12 to 262 s each on 4 vCPUs (AMD EPYC, Intel Xeon).", "search by a learned potential (OrbMol-v2) plus a model of solvation, 2 runs (2 to 7 atoms): 11 to 22 s each on 4 vCPUs (AMD EPYC).", "vibrations by B3LYP-D4 in C-PCM water, in PySCF, 2 runs (2 to 7 atoms): 7 to 32 s each on 4 vCPUs (AMD EPYC).", "def2-TZVPD single points in PySCF, in four functionals in SMD water, and in ωB97M-V also in C-PCM and a vacuum, 5 runs (38 atoms): 1,089 to 1,414 s each on 8 vCPUs (AMD EPYC).", "def2-TZVPD single points in PySCF, in four functionals in SMD water, and in ωB97M-V also in C-PCM and a vacuum, 5 runs (2 to 21 atoms): 11 to 274 s each on 4 vCPUs (AMD EPYC)."]}